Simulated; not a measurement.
{"formula": "BiCu3S4", "space_group": "Pmn2_1", "property": "relaxed structure and formation energy", "method": {"name": "r²SCAN", "program": "dft", "known_error": "On compounds other than oxides and halides in our tests, it missed measured formation enthalpies by 0.06 eV per atom and volumes by 1.6% on average. Its competing phases and elements may have used any of our builds. Put on one zero, their energies agreed within 0.13 meV per atom in nine of ten, but about one magnetic run in fifty ended in another state."}, "notes": ["A learned potential took the relaxation's first steps, and DFT finished it. No distortion of lower symmetry was looked for, except any that an order of spins or orbitals brings, so the crystal may be unstable against one.", "The values with spin–orbit coupling rest on a further run, with no atom moved. All the others leave it out. In our tests on four compounds of Pb, formation energies lay 0.12 eV per atom below measured enthalpies on average without the coupling, and 0.03 below with it.", "The hull is built from a list of measured and predicted phases of these elements, in the same method. Most of those were relaxed by a learned potential and then loosely by DFT, which in a few left the potential's cell as it was.", "In our tests the cohesive energies of 22 transition metals missed by 0.4 eV per atom on average, and a compound carries its elements' errors in proportion.", "Without spin–orbit coupling, which lowers free atoms of Tl, Pb, Bi and Po, the cohesive energy is too high.", "The states at the Fermi level are averaged over about 0.1 eV.", "A label such as Cu1 counts that element's sites, in the structure's order.", "The formation energy is relative to rhombohedral Bi, fcc Cu and orthorhombic S₈."], "structure": {"cell": {"a": 7.644, "b": 6.555, "c": 6.437}, "sites": [["Bi", "2a", 0, 0.1666, 0], ["Cu", "2a", 0, 0.8214, 0.4973], ["Cu", "4b", 0.2491, 0.3328, 0.4927], ["S", "2a", 0, 0.1569, 0.4238], ["S", "2a", 0, 0.7917, 0.8474], ["S", "4b", 0.2228, 0.6477, 0.3432]], "relaxed_in": "r²SCAN", "before_relaxation": {"source": "a calculated one from the Alexandria database", "space_group": "Pmn2_1", "cell": {"a": 7.698, "b": 6.624, "c": 6.478}, "sites": [["Bi", "2a", 0, 0.1665, 0], ["Cu", "2a", 0, 0.8224, 0.4965], ["Cu", "4b", 0.2496, 0.333, 0.4936], ["S", "2a", 0, 0.1573, 0.4235], ["S", "2a", 0, 0.7919, 0.848], ["S", "4b", 0.2225, 0.6468, 0.3444]]}}, "values": {"formation_energy_eV_per_atom": -0.288, "energy_above_hull_meV_per_atom": 39, "cohesive_energy_eV_per_atom": 3.51, "band_gap_eV": 0.0, "states_at_fermi_level_per_eV_per_atom": 0.78, "unenhanced_sommerfeld_coefficient_mJ_per_K2_per_mol_of_atoms": 1.84, "density_g_per_cm3": 5.44, "volume_Å3_per_atom": 20.16, "magnetic_order": "none", "formation_energy_with_spin_orbit_eV_per_atom": -0.258, "band_gap_with_spin_orbit_eV": 0.0, "states_at_fermi_level_with_spin_orbit_per_eV_per_atom": 0.77, "dimensions_of_bonding": 3, "is_polar": true, "nearest_neighbours_Å": {"Cu–S": 2.25, "Bi–S": 2.64}, "neighbours": {"Bi": "4 S (2 at 2.64, 1 at 2.65 and 1 at 2.73 Å) [BiS₄ tetrahedron, angles 107 to 113°]", "Cu1": "4 S (1 at 2.25, 1 at 2.26 and 2 at 2.28 Å) [CuS₄ tetrahedron, angles 97 to 113°]", "Cu2": "4 S (2 at 2.27, 1 at 2.28 and 1 at 2.29 Å) [CuS₄ tetrahedron, angles 103 to 116°]", "S1": "3 Cu (1 at 2.25 and 2 at 2.27 Å) and 1 Bi at 2.73 Å", "S2": "3 Cu (1 at 2.26 and 2 at 2.28 Å) and 1 Bi at 2.65 Å", "S3": "3 Cu (1 at 2.27, 1 at 2.28 and 1 at 2.29 Å) and 1 Bi at 2.64 Å"}, "shortest_distances_of_other_pairs_Å": {"Cu–Cu": 3.73, "Bi–Cu": 3.79}, "lowest_mixture_of_other_formulas": [{"formula": "CuS", "space_group": "R-3m", "share_of_atoms": 0.375, "formation_energy_eV_per_atom": -0.293, "structure_is_from": "our own calculations"}, {"formula": "Bi2S3", "space_group": "Pnma", "share_of_atoms": 0.312, "formation_energy_eV_per_atom": -0.427, "structure_is_from": "the Materials Project"}, {"formula": "Cu3S2", "space_group": "P-42_1m", "share_of_atoms": 0.312, "formation_energy_eV_per_atom": -0.267, "structure_is_by_analogy": true}], "energy_above_that_mixture_meV_per_atom": 39}, "notes_on_the_results": {"notes": ["Through its 4 S, Bi shares corners with 12 Cu. Through its 4 S, each Cu shares corners with 4 Bi and 8 Cu (Cu–S–Cu 110 to 118°).", "The CuS in the mixture lies 8 meV per atom below a measured form, which is in space group P6_3/mmc (COD 9009723).", "Another structure of this formula, one built by analogy with a form of Cu₃SbS₄, in space group I-42m, lies 4 meV per atom below the crystal, which counts as a tie, and has nearly the same volume.", "The relaxed crystal is itself among the listed phases, one built by analogy with a form of Cu₃SbS₄.", "No lower state came from starting with parallel or opposed spins."]}, "run_times": {"relaxation_and_ground_state": ["The learned potential PET-MAD, first guess at the structure, which DFT may not use (16 atoms): 12 s on 4 vCPUs (Intel Xeon).", "r²SCAN single point, 2 runs (16 atoms): 20 s (96 k-points, light settings) and 33 s (36 k-points, spin-polarised) on 4 vCPUs (AMD EPYC).", "r²SCAN single point, 10 runs (16 atoms): from 14 s to 31 s (both of those: 96 k-points, spin-polarised, light settings) on 16 vCPUs, summing to 3.6 min.", "r²SCAN relaxation (16 atoms, 120 k-points, 6 steps): 22 s on 16 vCPUs (AMD EPYC).", "r²SCAN single point with band energies (16 atoms, 150 k-points, bands at 142 k-points): 32 s on 16 vCPUs (AMD EPYC).", "r²SCAN single point with density of states (16 atoms, 64 k-points, 512-point k-mesh for the density of states): 18 s on 16 vCPUs (AMD EPYC).", "r²SCAN+SOC single point with density of states (16 atoms, 64 k-points, 512-point k-mesh for the density of states): 94 s on 16 vCPUs (AMD EPYC).", "Together these used 1.8 vCPU-hours."]}}